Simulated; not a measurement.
{"step": "IrH(CO)3* + H* → Ir(CO)3* + H2*", "face": "Ir(111)", "about": "Part of a network of reactions for the thermal atomic layer deposition of Ir on itself. The slab was cut from the crystal at rev-vdW-DF2's lattice (a = 3.859 Å), and is 11.1 Å thick, with its lowest 67% of atoms held. In rev-vdW-DF2's tests of this slab with Cl, CO and an adatom, a finer k-mesh than the energies' moved an energy of adsorption by up to 0.02 eV (1.0%), a wider cell (where the site was the same) by 0.05 eV (2.3%), and more held layers by 0.06 eV (2.9%), where the percentages are of those energies' mean size.", "method": "Plane-wave PAW DFT in our DFT code. rev-vdW-DF2 made the structures and vibrations, from starts that learned potentials proposed, and r²SCAN+rVV10, optB88-vdW and RPBE are single points on those structures. optB88-vdW is close kin to rev-vdW-DF2, so their agreement shows little, and RPBE has no dispersion, so it binds large fragments too weakly. A star marks what is adsorbed. Each fragment is alone in its cell on a clean face, where a film that grows is crowded and rough. Energies are electronic, with no zero-point energy unless they say so. The slab is Ir96, with its lowest 64 atoms held, in a cell of 1.03 nm² by 30 Å, with a dipole correction. Its k-mesh is 2×2 shifted for structures and 3×3 shifted for energies, which are extrapolated from a Gaussian smearing of 0.2 eV. Each energy had a search for lower electronic states. rev-vdW-DF2's also tested for a magnet, and the other methods have spin only where it found one. Wavenumbers are with the slab held still, so by the reduced mass the stretch of a bond to one of its atoms is too low, by up to about half where that atom is much the lighter. Reactants and products are each at their lowest found, and apart, from runs that aren't among those timed here. For a metal complex that any cycle doses, a whole silane, H2, O2, O3 and N2O, that is only among the forms in which it lands from the gas. Atoms count as bonded within 1.22 times the sum of their covalent radii plus 0.1 Å, and hollows of different stacking aren't told apart.", "search": "The learned potential PET-MAD began 36 scans and 80 guesses with the bonds half made, and refined the lowest. Another learned potential climbed from 32 copies of the lowest tops. DFT tried 2 of the lowest paths, and a lower one may exist. Moves between sites and conformers are taken to be faster than the step. One calculator jumped between all these structures, which is the likely cause of any warning on its trajectory's energy.", "known_errors": ["Against 15 barriers of small molecules on Ru, Rh, Ir and NiAl, derived from measurements (three are those of functionals that match molecular beams, one of them RPBE), the mean absolute error was 0.41 eV (46% of the mean size) in rev-vdW-DF2, 0.50 (55%) in r²SCAN+rVV10, 0.35 (39%) in optB88-vdW and 0.16 (18%) in RPBE. On average rev-vdW-DF2 put the 7 from the gas 0.56 eV (77%) too low, the 5 splittings on the surface 0.29 eV (31%) too low and the 3 recombinations 0.28 eV (22%) too high. In rev-vdW-DF2, 29 differences between them of over 0.2 eV (0.87 on average) were 58% off, and 86% had the right sign. So rev-vdW-DF2 missed our pass mark (0.2 eV and 25%, with differences under 50% off and 85% right in sign). RPBE met it. Trends between faces are barely tested. No measured case had a halogen, a precursor or a large ligand, or was on Mo or a silicide.", "In all 26 whole reactions that were checked against tabulated enthalpies (of metal halides, carbonyls and RuO₄), all four methods put the way from the gaseous precursor to the film too far uphill, by a mean 1.6 to 1.9 eV a molecule (47% to 57% of the mean size). Their spread doesn't show this error, and how it's shared among the steps is unknown.", "A random 162 steps were searched again on PET-MAD alone, about three times as hard and from another seed. In rev-vdW-DF2 its top was over 0.1 eV lower (about 14% of a typical barrier) in 24, and that much higher in 11. Only 10 of the lower ones were converged saddles that lead to the products, and those were at most 0.5 eV lower.", "As a test of the program alone, VASP made r²SCAN+rVV10 single points on the same structures for 1099 steps of smaller fragments without spin. Its barriers differed from our DFT code's by a mean 0.004 eV (0.6% of their mean size), and by at most 0.03."], "outcome": "The top is a saddle that was converged on DFT's forces, with a negative curvature along its mode. DFT relaxations from its two sides gave the structures before and after it. Those could stop at 0.05 eV/Å, so either may be a shelf and no true minimum.", "top_above_the_reactants_eV": {"rev-vdW-DF2": 0.98, "r²SCAN+rVV10": 1.14, "optB88-vdW": 0.9, "RPBE": 0.95, "range": "0.24 eV, 24% of their mean size (0.24 eV without RPBE)"}, "reaction_energy_eV": {"rev-vdW-DF2": 0.81, "r²SCAN+rVV10": 1.04, "optB88-vdW": 0.71, "RPBE": 0.63, "range": "0.41 eV, 51% of their mean size (0.33 eV without RPBE)", "signs": "agree"}, "rates": {"about": "By transition-state theory, at kT/h over the highest in free energy of the top and the two sides, with no tunnelling, diffusion or count of equivalent paths. Where two fragments meet, a constant is per site, and is to be multiplied by both coverages. The adsorbate's atoms vibrate harmonically on a rigid slab, with imaginary modes and those under 50 cm⁻¹ raised to that, which understates the entropy of what is loosely bound.", "°C": [200, 300, 400], "forward": {"rev-vdW-DF2_zero_point_change_to_the_top_eV": -0.06, "rev-vdW-DF2_prefactor_over_the_top_at_300_°C_per_s": "6.0e+13", "log10_rate_constant_per_s": {"rev-vdW-DF2": [3.9, 5.8, 7.1], "r²SCAN+rVV10": [2.2, 4.3, 5.8], "optB88-vdW": [4.7, 6.4, 7.6], "RPBE": [4.2, 6.0, 7.3], "range": [2.5, 2.1, 1.8], "range_without_RPBE": [2.5, 2.1, 1.8]}}, "backward": {"rev-vdW-DF2_zero_point_change_to_the_top_eV": 0.02, "rev-vdW-DF2_prefactor_over_the_top_at_300_°C_per_s": "3.8e+10", "log10_rate_constant_per_s": {"rev-vdW-DF2": [8.6, 8.9, 9.1], "r²SCAN+rVV10": [9.4, 9.5, 9.6], "optB88-vdW": [8.4, 8.7, 8.9], "RPBE": [7.0, 7.6, 8.0], "range": [2.4, 1.9, 1.6], "range_without_RPBE": [1.0, 0.8, 0.7]}}}, "in_rev-vdW-DF2": {"apart": {"IrH(CO)3*": "Ir to 3 Ir; C to 1 Ir; H to 1 Ir", "H*": "H to 1 Ir", "Ir(CO)3*": "Ir to 3 Ir; C to 1 Ir", "H2*": "no bond to the slab"}, "along_the_path": {"before": {"eV_against_the_top_on_the_structures_mesh": -0.96, "parting_Ir1–H8_Å": 1.95, "forming_H8–H9_Å": 2.19, "bonded": "Ir to 3 Ir; C to 1 Ir; H to 1 Ir; H to 3 Ir"}, "top": {"eV_against_the_top_on_the_structures_mesh": 0.0, "parting_Ir1–H8_Å": 2.85, "forming_H8–H9_Å": 0.77, "bonded": "Ir to 3 Ir; C to 1 Ir"}, "after": {"eV_against_the_top_on_the_structures_mesh": -0.14, "parting_Ir1–H8_Å": 3.97, "forming_H8–H9_Å": 0.75, "bonded": "Ir to 3 Ir; C to 1 Ir"}}, "at_the_top": {"bonds_to_the_slab_Å": {"Ir1–Ir(s)": [2.63, 2.63, 2.83], "C6–Ir(s)": [1.99]}, "own_bonds_Å": {"Ir1–C2": 1.89, "C2–O3": 1.15, "Ir1–C4": 1.89, "C4–O5": 1.15, "Ir1–C6": 2.08, "C6–O7": 1.18, "H8–H9": 0.77}, "bader_charge_e": -0.01, "bader_charges_e": {"Ir1": 0.44, "C2": 0.97, "O3": -1.08, "C4": 0.97, "O5": -1.08, "C6": 0.86, "O7": -1.08, "H8": 0.0, "H9": -0.0}, "work_function_eV": {"clean": 5.75, "with_it": 5.79}, "d_band_centre_of_the_bonded_atoms_when_clean_eV": -2.13, "largest_move_of_a_slab_atom_Å": 0.19, "wavenumbers_cm-1": "360i 35 43 47 64 67 77 78 137 172 233 263 287 364 388 392 409 418 465 476 480 499 524 1817 1993 2038 3910", "structure_Å": "Ir1 0.00 0.00 2.20; C2 -0.92 -1.11 3.43; O3 -1.53 -1.76 4.16; C4 0.50 1.35 3.43; O5 0.76 2.20 4.16; C6 1.80 -1.04 2.18; O7 2.48 -1.43 3.06; H8 -2.45 1.41 2.58; H9 -3.07 1.77 2.29; Ir(s) 1.72 -0.99 0.19; Ir(s) 0.34 1.45 0.03; Ir(s) -1.09 -1.02 0.03"}}, "run_times": ["a search for a fragment's poses with the learned potential PET-MAD (104 atoms): 1,653 s on 16 vCPUs (AMD EPYC).", "a search for a step's saddles with the learned potential PET-MAD (105 atoms): 6,829 s on 16 vCPUs (Intel Xeon).", "rev-vdW-DF2 search for a saddle and its ends in our DFT code, with the learned potential PET-MAD choosing the steps, 2 runs (105 atoms): 3,370 to 7,224 s each on 16 vCPUs (AMD EPYC, Intel Xeon).", "rev-vdW-DF2 relaxation of a slab in our DFT code (96 atoms): 58 s on 16 vCPUs (AMD EPYC).", "rev-vdW-DF2 single point on a slab in our DFT code, with a search for lower electronic states, 3 runs (96 to 105 atoms): 37 to 488 s each on 16 vCPUs (AMD EPYC).", "r²SCAN+rVV10 single point on a slab in our DFT code, with a search for lower electronic states, 2 runs (96 to 105 atoms): 276 to 667 s each on 16 vCPUs (AMD EPYC, Intel Xeon).", "optB88-vdW single point on a slab in our DFT code, with a search for lower electronic states, 2 runs (96 to 105 atoms): 70 to 115 s each on 16 vCPUs (AMD EPYC, Intel Xeon).", "RPBE single point on a slab in our DFT code, with a search for lower electronic states, 2 runs (96 to 105 atoms): 52 to 196 s each on 16 vCPUs (AMD EPYC, Intel Xeon).", "searches for saddles and their ends with a learned potential, and not DFT (105 atoms): 28 s on one shared H100.", "rev-vdW-DF2 relaxation of a held top in our DFT code, with the learned potential PET-MAD choosing the steps (105 atoms): 394 s on 16 vCPUs (Intel Xeon).", "rev-vdW-DF2 force constants of an adsorbate by finite differences in our DFT code, 2 runs (105 atoms): 978 to 1,032 s each on 16 vCPUs (AMD EPYC, Intel Xeon)."]}